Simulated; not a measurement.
{"material": "amorphous SiO₂/largely crystalline HfO₂ with an oxide layer of Gd, at 3.6×10¹⁴ cations/cm²", "family": "thinner and thicker dipole layers between amorphous silica and largely crystalline hafnia", "design": {"dopant": "Gd", "codopant": null, "share": 50, "cations": 4}, "added_cations_1e14_per_cm2": {"Gd": 3.63}, "method": "Learned potentials made this structure. NEP89 quenched the two films, and PET-MAD relaxed them, and then, with every mass set to 25 u, melted the middle of the stack at 5000 K, held it at 3200 K for 4.5 ps, cooled it to 1400 K in 9 ps and then to 100 K, and relaxed it. r²SCAN in VASP at 420 eV (PAW, Γ point, dipole correction) then relaxed it for up to 12 steps, towards 0.12 eV/Å. Atoms tagged 0 stayed where the potentials put them, and those tagged 2 moved as one body. A threshold shift is the vacuum step of a blank, which is the same stack with a layer of HfO₂, less this stack's. The learned potential is poor for open 4f shells, so it melted Y in place of Gd, and only the DFT relaxation tells the two apart. There Gd is trivalent, with its 4f electrons held in the core, so their levels are left out of the gap. Our DFT code has no PAW file of Eu, Gd or Yb with 4f in the core, so VASP calculated these cells. The undoped ones are our DFT code's. The blank's layer has as many cations as this one. What HSE06 adds to the blank is taken from a blank with eight. No cell was tested for whether bonds still join the silica to the hafnia.", "check_against_measurements": "At this dose the method failed its check. With La, Al and Y, mean shifts from the blank were 0.165 V off, where predicting no shift gives 0.166, though the three came out in the measured order. From the stack with no layer, which wasn't the check's zero, they were 0.05 V off. The measured values were interpolated or scaled from other doses, and the other elements and quantities are unchecked at this one. Measured with Gd alone, in other stacks: about −0.35 V from a cap of unknown dose, though +0.11 V without the gate's silicon overlayer (Caraveo-Frescas et al., Applied Physics Letters, 2012).", "limits": "There is no silicon channel, gate metal or fixed charge, and the layer was put at the interface by hand. The potentials have no explicit long-range electrostatics. PET-MAD's energies favour large dipoles more than r²SCAN's do, so it probably exaggerates differences between layers. The slab's free faces can set its gap. The melt's height is fixed by an assumed volume for each oxide, which the added thickness mostly repeats.", "note": "This is one small glass. Its step scatters from glass to glass by 0.6 to 1.2 V, depending on the layer, so only the mean of many is a prediction. A state's shares are of its weight inside VASP's PAW spheres, and another division would give other shares.", "zero_of_the_shifts": "The blank only adds HfO₂ to HfO₂, which should shift nothing, yet its vacuum step lies 0.21 ± 0.05 V from that of the stack with no layer, for an unknown cause. So the zero of these shifts is unsure by about that much, and those from the blank were mostly more negative than the measured ones.", "threshold_shift_of_all_cells_V": {"mean": -0.266, "standard_error": 0.08, "cells": 127, "mean_from_the_stack_with_no_layer": -0.051}, "r2SCAN": {"vacuum_step_hafnia_less_silica_eV": 0.369, "slab_gap_eV": 3.811, "highest_filled_state_shares": {"Si": 0.0, "O": 0.94, "Hf": 0.06, "Gd": 0.0}, "lowest_empty_state_shares": {"Si": 0.29, "O": 0.56, "Hf": 0.03, "Gd": 0.13}, "threshold_shift_V": -1.38, "largest_force_left_eV_per_angstrom": 0.11, "dopants": {"Gd": {"effective_coordination_number": 4.74, "oxygen_bond_angstrom": 2.258, "share_of_its_oxygens_on_Si": 0.47, "share_of_its_oxygens_on_Hf": 0.68}}, "Si_O_Si_bridges": 43, "oxygens_on_one_Si": 10, "O_O_bonds": 0}, "structure_from_the_learned_potentials": {"cell_angstrom": [10.5, 10.5, 28.0], "elements": "Si O Si Si Si O O O O Si O O Si O O O O O Si O O Si O O Si Si O Si O Si O O O O Si O O Si O Si O O O Si Si O Si Si Si O Si O O O Si O O O O O O O O Si O O O O O Si O O Hf O Hf O O O O O O Hf O O O Hf Hf O Hf O O Hf Hf Hf O O Hf O Hf O O Hf Hf Hf O Hf O O O Hf O O Hf Hf Hf O O O O O O Hf O O Hf O O O O O O O O O O Hf O O Hf Hf O O O O Gd Gd Gd O O O O O Gd O", "tags": "0000100111000100000111001101100111011011100001101100001110011011110010002212121222122121222221112111211221222211221221211221112222211111121111111111111111", "positions_angstrom": [[8.664, 9.329, 6.34], [10.185, 8.838, 6.279], [7.684, 6.596, 6.193], [7.259, 2.282, 8.619], [8.834, 8.436, 11.365], [2.057, 10.131, 6.261], [5.978, 1.662, 7.825], [2.846, 5.351, 11.337], [4.916, 6.62, 12.573], [2.838, 2.327, 9.247], [9.453, 3.037, 5.346], [3.985, 9.291, 7.736], [4.941, 5.082, 6.366], [10.158, 0.138, 9.543], [10.035, 4.465, 7.595], [1.264, 8.725, 8.324], [8.048, 9.364, 7.86], [1.68, 3.224, 8.392], [7.469, 8.053, 8.659], [2.83, 1.516, 10.687], [3.843, 7.34, 9.974], [3.2, 0.02, 13.86], [6.226, 5.941, 5.85], [8.746, 0.332, 5.729], [5.295, 4.349, 9.248], [4.173, 6.282, 11.184], [8.416, 2.32, 7.503], [9.055, 0.745, 10.592], [4.123, 3.284, 9.433], [5.539, 1.998, 6.279], [4.389, 0.881, 6.009], [1.844, 5.446, 14.981], [10.23, 8.216, 10.547], [7.768, 1.361, 9.832], [3.386, 0.126, 7.05], [8.644, 4.248, 12.415], [0.547, 5.081, 10.043], [2.026, 5.938, 6.213], [8.574, 10.019, 11.537], [3.222, 10.402, 10.927], [6.79, 3.721, 9.184], [6.88, 1.986, 5.356], [7.811, 8.13, 5.592], [4.512, 8.522, 9.037], [0.859, 4.606, 8.509], [9.67, 1.894, 11.53], [9.824, 3.149, 12.514], [1.22, 8.806, 6.703], [1.256, 5.145, 11.509], [5.404, 5.31, 10.559], [9.922, 4.499, 5.966], [8.8, 5.603, 5.571], [1.813, 5.718, 7.814], [5.887, 7.891, 8.518], [0.633, 6.282, 14.25], [0.725, 6.194, 12.61], [3.451, 9.854, 12.404], [4.932, 5.23, 7.97], [3.539, 5.602, 5.748], [1.874, 9.627, 10.554], [9.922, 2.874, 14.125], [0.9, 5.006, 5.45], [4.5, 9.816, 10.075], [0.607, 9.299, 9.692], [7.737, 7.839, 10.259], [8.509, 7.578, 12.692], [4.967, 3.49, 6.055], [1.839, 7.519, 5.96], [8.409, 9.725, 14.741], [8.409, 1.913, 5.932], [7.998, 6.759, 7.807], [3.024, 1.074, 8.294], [6.289, 5.402, 21.128], [7.401, 3.652, 20.838], [5.54, 0.282, 18.345], [10.122, 0.149, 20.64], [3.159, 2.152, 15.966], [7.731, 1.902, 22.652], [8.748, 3.33, 16.736], [4.922, 1.899, 22.604], [10.121, 3.644, 20.636], [3.625, 0.149, 22.227], [1.937, 1.02, 13.767], [2.153, 0.148, 20.835], [7.402, 0.154, 20.838], [1.411, 8.882, 16.155], [1.037, 1.899, 21.117], [6.257, 5.51, 18.973], [1.039, 8.899, 21.12], [2.48, 8.9, 22.65], [2.48, 1.902, 22.643], [8.877, 3.649, 22.225], [1.039, 5.398, 21.118], [9.964, 3.82, 18.281], [8.308, 0.548, 17.914], [5.935, 0.832, 16.473], [6.29, 8.903, 21.126], [0.532, 7.883, 14.559], [10.399, 7.216, 18.505], [0.931, 5.319, 18.89], [4.873, 0.152, 20.644], [7.258, 7.251, 18.361], [2.227, 5.204, 17.201], [8.876, 0.151, 22.227], [7.733, 5.4, 22.654], [5.129, 2.277, 15.131], [10.174, 1.9, 22.596], [4.923, 5.4, 22.602], [2.151, 7.149, 20.836], [6.286, 1.902, 21.127], [8.979, 5.733, 18.235], [7.311, 7.387, 16.395], [3.625, 7.148, 22.228], [3.623, 3.649, 22.227], [2.243, 1.77, 17.653], [10.12, 7.148, 20.636], [4.923, 8.899, 22.6], [4.087, 5.7, 16.973], [2.48, 5.399, 22.648], [3.183, 3.584, 18.27], [6.005, 2.135, 18.967], [8.879, 7.149, 22.228], [7.733, 8.905, 22.653], [0.482, 1.906, 18.912], [5.172, 3.952, 18.313], [6.953, 5.447, 14.247], [4.872, 7.149, 20.643], [10.175, 5.397, 22.593], [4.872, 3.649, 20.644], [2.152, 3.651, 20.831], [10.175, 8.894, 22.596], [0.893, 0.211, 16.957], [9.668, 5.785, 14.811], [6.131, 8.882, 18.892], [0.911, 8.916, 19.045], [8.779, 7.928, 15.142], [8.788, 8.459, 18.9], [7.401, 7.153, 20.843], [9.977, 10.358, 18.547], [8.327, 4.076, 14.905], [2.929, 9.377, 15.005], [3.604, 0.48, 18.179], [4.615, 0.762, 14.046], [9.927, 8.471, 16.749], [4.87, 5.561, 14.944], [1.892, 3.007, 14.416], [8.042, 0.981, 15.857], [0.944, 3.582, 16.855], [7.12, 2.52, 14.512], [0.888, 3.697, 12.212], [5.754, 3.835, 16.422], [4.086, 3.773, 14.136], [7.147, 5.879, 12.177], [1.611, 7.158, 17.177]]}, "structure_after_r2SCAN": {"cell_angstrom": [10.5, 10.5, 28.0], "elements": "Si O Si Si Si O O O O Si O O Si O O O O O Si O O Si O O Si Si O Si O Si O O O O Si O O Si O Si O O O Si Si O Si Si Si O Si O O O Si O O O O O O O O Si O O O O O Si O O Hf O Hf O O O O O O Hf O O O Hf Hf O Hf O O Hf Hf Hf O O Hf O Hf O O Hf Hf Hf O Hf O O O Hf O O Hf Hf Hf O O O O O O Hf O O Hf O O O O O O O O O O Hf O O Hf Hf O O O O Gd Gd Gd O O O O O Gd O", "tags": "0000100111000100000111001101100111011011100001101100001110011011110010002212121222122121222221112111211221222211221221211221112222211111121111111111111111", "positions_angstrom": [[8.664, 9.329, 6.34], [10.185, 8.838, 6.279], [7.684, 6.596, 6.193], [7.259, 2.282, 8.619], [8.885, 8.565, 11.322], [2.057, 10.131, 6.261], [5.978, 1.662, 7.825], [2.864, 5.379, 11.268], [4.921, 6.825, 12.451], [2.839, 2.335, 9.241], [9.453, 3.037, 5.346], [3.985, 9.291, 7.736], [4.941, 5.082, 6.366], [10.306, 0.272, 9.58], [10.035, 4.465, 7.595], [1.264, 8.725, 8.324], [8.048, 9.364, 7.86], [1.68, 3.224, 8.392], [7.469, 8.053, 8.659], [2.822, 1.527, 10.662], [3.796, 7.338, 9.891], [3.307, 0.494, 13.784], [6.226, 5.941, 5.85], [8.746, 0.332, 5.729], [5.292, 4.355, 9.252], [4.166, 6.332, 11.131], [8.416, 2.32, 7.503], [9.148, 0.874, 10.588], [4.133, 3.278, 9.411], [5.539, 1.998, 6.279], [4.389, 0.881, 6.009], [2.044, 5.98, 14.858], [10.243, 8.3, 10.476], [7.828, 1.393, 9.813], [3.386, 0.126, 7.05], [8.717, 4.498, 12.262], [0.537, 5.162, 9.999], [2.026, 5.938, 6.213], [8.644, 10.137, 11.487], [3.276, 10.44, 10.937], [6.783, 3.725, 9.169], [6.88, 1.986, 5.356], [7.811, 8.13, 5.592], [4.512, 8.522, 9.037], [0.859, 4.606, 8.509], [9.683, 2.064, 11.52], [9.824, 3.346, 12.489], [1.22, 8.806, 6.703], [1.265, 5.3, 11.451], [5.389, 5.342, 10.534], [9.922, 4.499, 5.966], [8.8, 5.603, 5.571], [1.813, 5.718, 7.814], [5.887, 7.891, 8.518], [0.789, 6.728, 14.111], [0.831, 6.455, 12.478], [3.522, 10.073, 12.454], [4.932, 5.23, 7.97], [3.539, 5.602, 5.748], [1.972, 9.579, 10.569], [9.884, 3.127, 14.105], [0.9, 5.006, 5.45], [4.542, 9.807, 10.087], [0.682, 9.372, 9.696], [7.76, 7.909, 10.257], [8.594, 7.749, 12.662], [4.967, 3.49, 6.055], [1.839, 7.519, 5.96], [8.44, 10.038, 14.441], [8.409, 1.913, 5.932], [7.998, 6.759, 7.807], [3.024, 1.074, 8.294], [6.396, 6.066, 20.885], [7.508, 4.316, 20.595], [5.643, 0.877, 18.151], [10.229, 0.813, 20.397], [3.29, 2.558, 15.814], [7.838, 2.567, 22.409], [8.821, 3.937, 16.681], [5.029, 2.563, 22.361], [10.228, 4.309, 20.393], [3.732, 0.813, 21.984], [2.0, 1.431, 13.644], [2.259, 0.812, 20.592], [7.509, 0.818, 20.595], [1.46, 9.421, 15.972], [1.144, 2.563, 20.874], [6.379, 6.12, 18.76], [1.146, 9.563, 20.876], [2.587, 9.564, 22.406], [2.587, 2.566, 22.4], [8.984, 4.313, 21.982], [1.146, 6.062, 20.875], [10.102, 4.43, 18.13], [8.414, 1.136, 17.644], [6.041, 1.298, 16.249], [6.397, 9.567, 20.883], [0.696, 8.336, 14.32], [10.511, 7.83, 18.286], [1.052, 5.93, 18.684], [4.98, 0.816, 20.401], [7.38, 7.853, 18.193], [2.327, 5.761, 17.05], [8.983, 0.815, 21.984], [7.84, 6.064, 22.411], [5.234, 2.751, 14.994], [10.281, 2.564, 22.353], [5.03, 6.064, 22.359], [2.258, 7.813, 20.593], [6.393, 2.566, 20.884], [9.105, 6.362, 18.084], [7.376, 7.864, 16.224], [3.732, 7.812, 21.985], [3.73, 4.313, 21.984], [2.353, 2.275, 17.498], [10.226, 7.812, 20.393], [5.03, 9.563, 22.356], [4.211, 6.214, 16.943], [2.587, 6.063, 22.405], [3.27, 4.079, 18.054], [6.088, 2.742, 18.736], [8.986, 7.813, 21.984], [7.84, 9.569, 22.41], [0.599, 2.535, 18.712], [5.241, 4.568, 18.141], [7.082, 5.894, 14.163], [4.979, 7.814, 20.4], [10.282, 6.061, 22.35], [4.979, 4.313, 20.401], [2.259, 4.315, 20.588], [10.282, 9.558, 22.352], [0.918, 0.786, 16.736], [9.848, 6.167, 14.696], [6.277, 9.508, 18.675], [1.002, 9.558, 18.782], [8.836, 8.277, 14.944], [8.92, 9.104, 18.632], [7.508, 7.817, 20.6], [10.05, 10.987, 18.359], [8.412, 4.527, 14.863], [3.089, 9.937, 15.018], [3.705, 1.005, 17.998], [4.69, 1.322, 13.78], [10.008, 8.898, 16.466], [4.955, 6.06, 14.864], [1.98, 3.462, 14.349], [8.196, 1.35, 15.532], [1.054, 4.157, 16.652], [7.202, 3.007, 14.366], [0.881, 3.892, 12.188], [5.833, 4.34, 16.251], [4.171, 4.244, 14.023], [7.182, 6.072, 12.058], [1.743, 7.728, 16.987]]}, "run_times": ["melt and quench of 2 cells with the learned potential PET-MAD, 64 runs (154 atoms): 1,945 to 4,539 s each on 4 vCPUs (AMD EPYC, Intel Xeon).", "r²SCAN relaxation in VASP, 128 runs (154 atoms): 628 to 22,147 s each on 16 vCPUs (AMD EPYC, Intel Xeon).", "HSE06 single point in VASP, 4 runs (154 atoms): 990 to 1,889 s each on 16 vCPUs (AMD EPYC)."]}